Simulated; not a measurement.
{"film": "amorphous In–Ga–Zn oxide (In:Ga:Zn = 5:1:6)", "defect": "one added H", "method": "Plane-wave PAW DFT in VASP 6.6.1, with the potentials In_d, Ga_d_GW, Zn, O and H, at 450 eV, in a periodic amorphous cell of about 72 metal atoms, made self-consistent at the one k-point (¼, ¼, ¼). Each run begins with a rough one in PBEsol, which in a charged cell gives a BRMIX warning, as it starts from neutral atoms. Every run is a single point at a structure that r²SCAN relaxed in our DFT code, in a cell that a learned potential had quenched. A defect's structure is a minimum from a search about one site. It needn't be the lowest there, nor its charge the stable one. The cell has one defect for about 100 O, and a uniform background cancels any charge. Its O are matched to the perfect film's by the least movement, which also names any vacant site, and a distance from the defect is from the nearest of that site and its H. The O K edge is the absorption of X-rays by one O's 1s electron, in the dipole approximation, as the mean of three polarisations. The cell is made self-consistent, without spin, with a whole 1s electron or half of one taken from that O and from the cell, in the meta-GGA r²SCAN or LAK. With that density held, the empty levels are found at four special k-points. A line's energy is its level, plus the cost in total energy of the whole hole in the same functional, plus one constant for each method, which puts crystalline ZnO's highest peak at 537.6 eV, the median of seven published spectra, which span 1.1 eV. Lines are Gaussians, 1 eV wide at half height, and there are no vibrations or excitations of a second electron. Everything is for 528 to 548 eV. The edge is where the cross-section first reaches 0.25 Mb, the mean energy is weighted by it, and a peak is a maximum that stands out by 3% of the highest. An initial-state shift is the depth of r²SCAN's 1s level with no hole, less the mean in the perfect cell. For that, the levels of the half of the atoms that lie furthest from the defect are aligned with the perfect cell's. The O is the hydroxyl's, or at a vacancy the one within 4 Å whose level the vacancy changes most, up or down. It's compared with the O at the same site of the perfect film. A film's spectrum would be the mean over all its O. The initial-state shifts aren't corrected for the charged defect's periodic images or background. In, Ga and Zn count as bonded to O within 2.65, 2.35 and 2.5 Å, and to H within 2.45, 2.2 and 2.25, and H to O within 1.3.", "film's_making": "The film is modelled by 7 cubic, periodic and stoichiometric cells of 162 atoms, with no surface and no hydrogen of their own. A learned potential cooled each from a melt, at 10 K/ps from 1,900 to 700 K, at no pressure. 1 more of this film's cells was dropped for beginning to crystallise. r²SCAN relaxed the cells to zero pressure, though a cube keeps a shear stress of about 1 GPa, and aged them: it put a vacancy (neutral, and +2) or a proton at each O, or a hydride beside each metal atom, relaxed, undid that and relaxed again, and kept any form that was over 0.04 eV lower with no O–O or metal–metal bond. A wider search can still find lower ones. A sputtered or ALD film isn't made so, and its structure may differ.", "known_errors": "At three sites in r²SCAN with a whole hole, a 3×3×3 mesh in place of the four k-points changed the cross-section by 1% on average, and moved the edge and peaks by at most 0.1 eV, though a faint peak can come or go. No larger cell was tried, and no second code has repeated a spectrum.", "lab_check": "Six measured peaks of crystalline β-Ga₂O₃, In₂O₃ and Mg(OH)₂ were compared with our nearest ones. On the scale that we had fixed beforehand, from the highest peaks of ZnO and MgO, r²SCAN's with a whole hole were 1.0 eV off on average, or 30% of the peaks' spacing, which misses our bar of 15%. That matched different peaks of MgO, so after seeing the spectra we set the scale here on ZnO alone. On it the miss is 0.5 eV (15%) with a whole hole in either functional, which is no fresh test. Half a hole does as well on the oxides, but gives no separate first peak in the hydroxide. The heights weren't checked, and we found no measured spectrum of a film like these or of a defect.", "series": "O K edges: added H atoms in amorphous In–Ga–Zn oxide (In:Ga:Zn = 5:1:6)", "cell": {"name": "cell 4, site 115", "atoms_with_no_defect": "In30 Ga6 Zn36 O90", "side_Å": 12.75, "film's_density_g/cm³": 6.14}, "charge": "+1", "hydrogen_is": "a hydroxyl", "atoms_within_4_Å_of_the_defect_or_described_below,_by_their_numbers_in_this_cell,_xyz_in_Å": "H 162: 0.00 0.00 0.00; O 152: -0.05 0.95 -0.19; O 72: 1.93 -0.84 0.38; O 107: -1.21 -1.18 1.39; O 80: -0.37 -1.30 -1.83; Zn 66: -1.16 0.82 1.78; In 0: 2.07 1.22 -0.33; In 6: -1.06 0.75 -2.14; Zn 44: 1.46 -1.84 -1.17; In 21: 0.73 -2.18 1.93; In 5: -1.39 -2.76 -0.59; O 133: 0.55 -3.26 0.14; O 142: 0.10 1.71 2.95; O 125: -3.04 0.65 -1.44; O 115: 2.49 1.70 1.64; O 155: -2.38 2.25 1.14; O 75: -1.20 2.88 -2.00; O 123: 0.74 1.33 -3.41; O 136: 3.39 0.45 -1.73; O 91: 2.07 -0.98 3.15; Zn 55: 3.48 -0.94 1.58; Ga 35: -2.92 -1.51 2.17; Zn 67: 1.77 0.87 3.44", "O": "atom 152", "is": "a hydroxyl's O", "neighbours_(and_how_many_O_each_metal_has)": "In at 2.15 Å (5 O), In at 2.20 Å (6 O), Zn at 2.27 Å (5 O); H at 0.973 Å", "from_the_defect_Å": 0.97, "in_the_perfect_film": "Zn at 1.95 Å (4 O), In at 2.04 Å (5 O), In at 2.09 Å (6 O)", "moved_from_there_Å": 0.31, "initial-state_shift_in_r²SCAN_eV": 0.93, "of_which_the_change_from_the_perfect_film_eV": 1.61, "absorption_in_the_perfect_film": {"cross-section_in_Mb_at_every_0.5_eV_from_528_eV": {"r²SCAN, whole hole": "0.00 0.00 0.00 0.01 0.03 0.07 0.15 0.28 0.46 0.62 0.72 0.69 0.63 0.66 0.72 0.73 0.67 0.65 0.72 0.84 0.91 0.85 0.72 0.62 0.60 0.62 0.56 0.45 0.37 0.33 0.33 0.33 0.32 0.30 0.28 0.30 0.31 0.30 0.28 0.27 0.29", "r²SCAN, half a hole": "0.00 0.00 0.01 0.03 0.06 0.12 0.20 0.34 0.51 0.63 0.67 0.65 0.67 0.72 0.79 0.75 0.68 0.71 0.85 1.01 1.08 1.00 0.85 0.79 0.83 0.85 0.74 0.58 0.47 0.44 0.44 0.41 0.38 0.34 0.34 0.36 0.35 0.32 0.29 0.30 0.32", "LAK, whole hole": "0.00 0.00 0.00 0.01 0.03 0.08 0.16 0.28 0.46 0.60 0.69 0.67 0.64 0.67 0.73 0.71 0.64 0.64 0.71 0.83 0.87 0.80 0.67 0.59 0.58 0.60 0.54 0.44 0.36 0.32 0.32 0.33 0.31 0.29 0.27 0.29 0.30 0.29 0.27 0.26 0.29"}, "peaks_in_eV_(and_Mb)": {"r²SCAN, whole hole": "533.1 (0.72), 535.3 (0.74), 538.0 (0.91), 546.0 (0.31)", "r²SCAN, half a hole": "535.1 (0.79), 538.0 (1.08), 540.3 (0.86)", "LAK, whole hole": "533.1 (0.69), 535.2 (0.73), 537.9 (0.88), 546.0 (0.30)"}, "edge_eV": {"r²SCAN, whole hole": 531.4, "r²SCAN, half a hole": 531.21, "LAK, whole hole": 531.39}, "mean_energy_eV": {"r²SCAN, whole hole": 538.3, "r²SCAN, half a hole": 538.48, "LAK, whole hole": 538.27}}, "absorption_with_the_defect": {"cross-section_in_Mb_at_every_0.5_eV_from_528_eV": {"r²SCAN, whole hole": "0.00 0.00 0.00 0.00 0.00 0.00 0.00 0.00 0.02 0.06 0.13 0.24 0.42 0.63 0.83 1.04 1.33 1.47 1.28 0.95 0.83 0.91 0.93 0.89 0.81 0.74 0.70 0.62 0.51 0.45 0.40 0.36 0.33 0.32 0.32 0.32 0.31 0.30 0.30 0.30 0.29", "r²SCAN, half a hole": "0.00 0.00 0.00 0.00 0.00 0.00 0.00 0.01 0.04 0.08 0.14 0.25 0.40 0.53 0.60 0.64 0.79 0.99 1.14 1.09 1.03 1.08 1.20 1.24 1.16 1.09 1.00 0.87 0.77 0.67 0.57 0.51 0.46 0.44 0.43 0.39 0.37 0.36 0.35 0.35 0.34", "LAK, whole hole": "0.00 0.00 0.00 0.00 0.00 0.00 0.00 0.00 0.02 0.05 0.11 0.21 0.37 0.58 0.81 1.06 1.38 1.54 1.31 0.94 0.78 0.86 0.92 0.88 0.78 0.70 0.65 0.60 0.51 0.44 0.40 0.36 0.33 0.32 0.32 0.32 0.31 0.30 0.30 0.29 0.29"}, "peaks_in_eV_(and_Mb)": {"r²SCAN, whole hole": "536.4 (1.47), 538.8 (0.93)", "r²SCAN, half a hole": "537.1 (1.14), 539.4 (1.25)", "LAK, whole hole": "536.4 (1.54), 538.9 (0.92)"}, "edge_eV": {"r²SCAN, whole hole": 533.52, "r²SCAN, half a hole": 533.51, "LAK, whole hole": 533.64}, "mean_energy_eV": {"r²SCAN, whole hole": 539.13, "r²SCAN, half a hole": 539.8, "LAK, whole hole": 539.14}}, "change_from_the_perfect_film_eV": {"edge": {"r²SCAN, whole hole": 2.12, "r²SCAN, half a hole": 2.3, "LAK, whole hole": 2.24}, "mean energy": {"r²SCAN, whole hole": 0.83, "r²SCAN, half a hole": 1.32, "LAK, whole hole": 0.87}}, "run_times": ["r²SCAN ground state, with core levels and field gradients, in VASP, 2 runs (162 to 163 atoms): 485 to 558 s each on 16 vCPUs (AMD EPYC, Intel Xeon).", "r²SCAN single point with a core hole, and its absorption at that density, in VASP, 2 runs (162 to 163 atoms): 1,993 to 3,472 s each on 16 vCPUs (AMD EPYC, Intel Xeon).", "r²SCAN single point with half a core hole, and its absorption at that density, in VASP, 2 runs (162 to 163 atoms): 2,161 to 2,390 s each on 16 vCPUs (AMD EPYC).", "LAK single point with a core hole, and its absorption at that density, in VASP, 2 runs (162 to 163 atoms): 1,475 to 2,269 s each on 16 vCPUs (AMD EPYC, Intel Xeon).", "LAK ground state, with core levels and field gradients, in VASP, 2 runs (162 to 163 atoms): 572 to 978 s each on 16 vCPUs (AMD EPYC, Intel Xeon)."]}